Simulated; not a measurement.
{"formula": "NaMnF3", "space_group": "Pnma", "property": "refractive index and optical absorption", "method": {"name": "r²SCAN+U by independent particles, moved to HSE06's gap, without excitons, local fields, phonons or spin–orbit coupling", "program": "dft", "known_error": "We have no test on magnets, and in our tests on 54 other crystals with direct gaps over 1.2 eV, it missed the refractive index measured below the gap by 3% on average."}, "notes": ["In a magnet one shift for all transitions is crude, and those within an ion's own shell, which colour many such crystals, are missing.", "The onsets share the error of HSE06's gap. We have no test on such salts of divalent manganese, and in our tests on ten ionic halides without moments, to which it gave 4 to 6 eV, HSE06 was 1.1 to 2.6 eV narrower than the measured band gap.", "The remaining notes are on the crystal's structure and ground state.", "In our tests on five chlorides and bromides, the gap in r²SCAN with a U was up to 1.5 eV too narrow. We have tested no fluoride, whose gap may be several eV too narrow.", "r²SCAN+U can choose the wrong magnetic order, or give one to a crystal that really has none."], "structure": {"cell": {"a": 5.756, "b": 7.968, "c": 5.506}, "sites": [["Na", "4c", 0.0616, 0.25, 0.5182], ["Mn", "4a", 0, 0, 0], ["F", "4c", 0.4428, 0.25, 0.3757], ["F", "8d", 0.1951, 0.5656, 0.3098]], "relaxed_in": "r²SCAN+U (U = 1.7 eV on Mn)", "starting_structure": "a measured one from the Crystallography Open Database"}, "values": {"refractive_index_at_long_wavelengths": 1.45, "electronic_permittivity": 2.09, "refractive_index_at_589_nm": 1.46, "birefringence_at_long_wavelengths": 0.003, "birefringence_at_589_nm": 0.003, "abbe_number": 70, "onset_of_direct_absorption_at_1_per_μm_eV": 5.91, "onset_above_band_gap_eV": 0.91, "onset_of_direct_absorption_at_10_per_μm_eV": 6.92, "direct_absorption_at_589_nm_per_μm": 0, "efficiency_of_an_ideal_solar_cell_0.5_μm_thick_by_direct_absorption_percent": 0.0}, "measured": ["Measured: refractive index 1.425 (distorted perovskite, at 589 nm).", "Measured: refractive index 1.425 (powder, at 589 nm, grain immersion in white light)."], "ground_state": {"method": "r²SCAN+U", "program": "dft", "energy_above_hull_meV_per_atom": 0, "magnetic_order": "antiferromagnetic"}, "notes_on_the_results": {"notes": ["Every transition is moved up by 1.11 eV, which makes the least direct gap 5.10 eV, as in HSE06. The band gap in HSE06 is 5.00 eV, and without phonons nothing is absorbed between the two.", "The transition across r²SCAN+U's least direct gap, at Γ, is forbidden or nearly so: its Kane energy 2|p|²/m is under 0.01 eV. No transition at that point up to 3.0 eV higher has a mean Kane energy of 1 eV.", "Direct absorption that is under 1 per μm, but can still matter in a thick piece, begins at the least direct gap of 5.10 eV.", "The polarisations' onsets lie close together: their spread, from where one reaches 1 per μm to where all do, is 0.05 eV.", "Up to 12 eV, the mean ε₂, smoothed, has peaks of 0.68 at 7.0 eV, 1.1 at 8.0 eV, 2.0 at 10.4 eV and 1.7 at 11.4 eV."]}, "run_times": {"this_property": ["HSE06 single point with band energies (20 atoms, 24 k-points, bands at 5 k-points, spin-polarised): 48 s on 16 vCPUs (AMD EPYC).", "r²SCAN+U single point with independent-particle optics, 2 runs (20 atoms, 150 k-points, spin-polarised): 58 s (1 k-point for the optics, 54 empty bands) and 11 min (77 empty bands) on 16 vCPUs (AMD EPYC).", "Together these used 3.5 vCPU-hours."]}}